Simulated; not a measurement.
{"formula": "PrCuGe2", "space_group": "Cmcm", "property": "electric field gradients and quadrupole couplings", "method": {"name": "r²SCAN", "program": "our DFT code", "known_error": "In our tests on 74 crystals, 83 quadrupole couplings of various elements lay typically 10% from the measured ones, and within 25% four times in five, though small ones can be far off."}, "notes": ["The gradients are for atoms at rest. Vzz is the tensor's principal value of largest size. A coupling is the size of eQVzz/h, for the isotope's tabulated quadrupole moment Q (Stone, IAEA, INDC(NDS)-0833, 2021). A site's number counts its element's sites in the structure's order.", "In our tests on five metals of lanthanides with 4f in the core, each relaxed in both codes, our DFT code's and VASP's gradients at atoms other than the lanthanide and Pt differed by up to a quarter, and small ones and their asymmetries by more.", "Any hyperfine field from the 4f moments of Pr is left out.", "The remaining notes are on the crystal's structure and ground state.", "Pr is calculated as trivalent, with its 4f electrons held in the core, so their moment and levels are left out. Its PAW file is pslibrary's, regenerated with an added f projector that was set by agreement with VASP."], "caution": "Some of these results are doubtful; see the notes after them.", "structure": {"cell": {"a": 4.304, "b": 17.265, "c": 4.211}, "sites": [["Pr", "4c", 0, 0.1046, 0.25], ["Cu", "4c", 0, 0.3233, 0.25], ["Ge", "4c", 0, 0.4608, 0.25], ["Ge", "4c", 0, 0.751, 0.25]], "relaxed_in": "r²SCAN", "starting_structure": "a calculated one from the Materials Project"}, "values": {"sites": {"Pr": {"Vzz_1e21_V_per_m2": null}, "Cu": {"Vzz_1e21_V_per_m2": -0.31, "asymmetry": 0.94, "Vzz_axis": "along b (towards a neighbouring Ge)", "isotope": "63Cu", "quadrupole_coupling_size_MHz": 1.62, "highest_NQR_line_MHz": 0.923}, "Ge1": {"Vzz_1e21_V_per_m2": 8.92, "asymmetry": 0.22, "isotope": "73Ge", "quadrupole_coupling_size_MHz": 42.3, "highest_NQR_line_MHz": 7.02}, "Ge2": {"Vzz_1e21_V_per_m2": -12.6, "asymmetry": 0.27, "isotope": "73Ge", "quadrupole_coupling_size_MHz": 59.6, "highest_NQR_line_MHz": 9.88}}}, "ground_state": {"method": "r²SCAN", "program": "our DFT code", "energy_above_hull_meV_per_atom": 0, "magnetic_order_without_4f_moments": "none"}, "notes_on_the_results": {"notes": ["In 10²¹ V/m², Vzz comes out as −2.72 (asymmetry 0.65) at Pr. That isn't given as a value, since the 4f electrons are frozen as a round shell, which leaves out their own gradient.", "At Cu, a coarser mesh of k-points changes the gradient by 11%.", "By Löwdin's projections, Cu's d orbitals hold 9.69 electrons, and dxy + dx²−y² − (dxz + dyz)/2 − dz² is 0.00, with z along the axis of Vzz. These counts move charge from anions to cations, so they compare only between sites with like neighbours, and to about 0.03 electron. A positive imbalance makes Vzz more positive, but uneven p orbitals, which aren't counted, often outweigh it.", "At Ge1 and Ge2, a coarser mesh of k-points may change the gradient by up to a quarter, or by 0.04 × 10²¹ V/m² where it is small.", "Where the asymmetry is near 1, Vzz's sign and axis say little."]}, "run_times": {"this_property": ["Our DFT code, r²SCAN single point with electric field gradients, 2 runs (8 atoms): 12 s (1,200 k-points) and 21 s (2,560 k-points) on 16 vCPUs (AMD EPYC).", "Our DFT code, r²SCAN single point (8 atoms, 512 k-points): 32 s on 4 vCPUs (AMD EPYC).", "Together these used 11 vCPU-minutes."]}}